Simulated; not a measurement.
{"formula": "ScZr5N4", "space_group": "C2/m", "property": "relaxed structure and formation energy", "method": {"name": "r²SCAN", "program": "dft", "known_error": "On compounds other than oxides and halides in our tests, it missed measured formation enthalpies by 0.06 eV per atom and volumes by 1.6% on average. Its competing phases and elements may have used any of our builds. Put on one zero, their energies agreed within 0.13 meV per atom in nine of ten, but about one magnetic run in fifty ended in another state."}, "notes": ["A learned potential took the relaxation's first steps, and DFT finished it. No distortion of lower symmetry was looked for, except any that an order of spins or orbitals brings, so the crystal may be unstable against one.", "The hull is built from a list of measured and predicted phases of these elements, in the same method. Most of those were relaxed by a learned potential and then loosely by DFT, which in a few left the potential's cell as it was.", "In our tests the cohesive energies of 22 transition metals missed by 0.4 eV per atom on average, and a compound carries its elements' errors in proportion.", "The states at the Fermi level are averaged over about 0.1 eV.", "A label such as Zr1 counts that element's sites, in the structure's order.", "The formation energy is relative to hcp Sc (ferromagnetic in r²SCAN, unlike the real metal; the moments lower that metal by about 40 meV per Sc atom), ω-Zr (lower in r²SCAN than its usual form) and N₂ molecules.", "Our list of phases has no other structure of this formula, so none was compared."], "values": {"formation_energy_eV_per_atom": -1.605, "energy_above_hull_meV_per_atom": 66, "cohesive_energy_eV_per_atom": 6.77, "band_gap_eV": 0.0, "states_at_fermi_level_per_eV_per_atom": 0.39, "unenhanced_sommerfeld_coefficient_mJ_per_K2_per_mol_of_atoms": 0.93, "density_g_per_cm3": 6.38, "volume_Å3_per_atom": 14.49, "magnetic_order": "none", "dimensions_of_bonding": 3, "is_polar": false, "nearest_neighbours_Å": {"Zr–N": 2.21, "Sc–N": 2.23}, "neighbours": {"Sc": "6 N (2 at 2.23 and 4 at 2.32 Å), 10 Zr (4 at 3.14, 4 at 3.18 and 2 at 3.30 Å) and 2 Sc at 3.28 Å [ScN₆ octahedron]", "Zr1": "4 N at 2.33 Å, 10 Zr (4 at 3.23, 2 at 3.28 and 4 at 3.31 Å) and 2 Sc at 3.30 Å", "Zr2": "3 N (1 at 2.21 and 2 at 2.25 Å), 10 Zr at 3.08 to 3.51 Å and 2 Sc at 3.18 Å", "Zr3": "4 N (1 at 2.23, 2 at 2.25 and 1 at 2.30 Å), 10 Zr at 3.08 to 3.51 Å and 2 Sc at 3.14 Å", "N1": "1 Sc at 2.23 Å and 5 Zr (4 at 2.25 and 1 at 2.30 Å)", "N2": "4 Zr (1 at 2.21, 1 at 2.23 and 2 at 2.33 Å) and 2 Sc at 2.32 Å"}, "lowest_mixture_of_other_formulas": [{"formula": "Zr2N", "space_group": "P4_2/mnm", "share_of_atoms": 0.6, "formation_energy_eV_per_atom": -1.38, "structure_is_from": "the Materials Project"}, {"formula": "ScZrN2", "space_group": "P4/mmm", "share_of_atoms": 0.4, "formation_energy_eV_per_atom": -2.106, "structure_is_from": "OQMD"}], "energy_above_that_mixture_meV_per_atom": 66}, "structure": {"cell": {"a": 13.84, "b": 3.278, "c": 6.591, "beta": 104.25}, "sites": [["Sc", "2a", 0, 0, 0], ["Zr", "2c", 0, 0, 0.5], ["Zr", "4i", 0.3316, 0, 0.6827], ["Zr", "4i", 0.3374, 0, 0.1528], ["N", "4i", 0.166, 0, 0.0833], ["N", "4i", 0.4963, 0, 0.7494]], "relaxed_in": "r²SCAN", "before_relaxation": {"source": "a calculated one from the Alexandria database", "space_group": "C2/m", "cell": {"a": 13.983, "b": 3.289, "c": 6.584, "beta": 104.02}, "sites": [["Sc", "2a", 0, 0, 0], ["Zr", "2c", 0, 0, 0.5], ["Zr", "4i", 0.333, 0, 0.6815], ["Zr", "4i", 0.3367, 0, 0.1533], ["N", "4i", 0.1657, 0, 0.0835], ["N", "4i", 0.497, 0, 0.7499]]}}, "notes_on_the_results": {"notes": ["Through its 6 N, Sc shares edges with 2 Sc and 10 Zr, and corners with 6 Zr. Through its 4 N, Zr1 shares edges with 2 Sc and 2 Zr, and corners with 4 Sc and 8 Zr (Zr–N–Zr 90 to 93°). Through its 3 N, Zr2 shares edges with 2 Sc and 1 Zr, and corners with 9 Zr (Zr–N–Zr 91 to 180°). Through its 4 N, Zr3 shares edges with 2 Sc and 3 Zr, and corners with 1 Sc and 9 Zr (Zr–N–Zr 90 to 180°).", "No lower state came from starting with parallel or opposed spins. The first, coarse run had moments, which died in the relaxation."]}, "run_times": {"relaxation_and_ground_state": ["The learned potential PET-MAD, first guess at the structure, which DFT may not use (10 atoms): 16 s on 4 vCPUs (AMD EPYC).", "r²SCAN single point, 4 runs (10 atoms): from 11 s (288 k-points, light settings) to 16 s (80 k-points, spin-polarised) on 4 vCPUs (AMD EPYC), summing to 51 s.", "r²SCAN single point, 10 runs: from 9 s (10 atoms, 270 k-points, spin-polarised, light settings) to 38 s (20 atoms, 144 k-points, spin-polarised, light settings) on 16 vCPUs (AMD EPYC), summing to 2.7 min.", "r²SCAN relaxation, 3 runs (10 atoms): from 18 s (600 k-points, 5 steps) to 28 s (288 k-points, spin-polarised, 8 steps) on 16 vCPUs (AMD EPYC), summing to 74 s.", "r²SCAN single point with band energies (10 atoms, 288 k-points, bands at 404 k-points): 12 s on 16 vCPUs (AMD EPYC).", "Together these used 70 vCPU-minutes."]}}